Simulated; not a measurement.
{"formula": "BaNp2F11", "space_group": "Ima2", "property": "magnetic ordering temperature, exchange couplings and magnons", "method": {"name": "r²SCAN+U (U = 1 eV on Np) fit to collinear orders' energies, with a classical Monte Carlo", "program": "The DFT code and UppASD 6.0.2", "known_error": "Our tests had too few crystals with such spins to give its error."}, "notes": ["These values belong to the calculated collinear order, which may well not be the real one, and another order would have others.", "The couplings are from the energies of collinear orders, with the relaxed crystal held. 28 runs were made, in cells of up to 56 atoms. The k-meshes have 24 to 45 points.", "The Curie–Weiss temperature is much rougher than an ordering temperature, and can have the wrong sign where couplings compete.", "With a U the couplings and magnons may still be too strong. Classical spins order too low, which can hide that in the temperature.", "An element's sites are numbered as they come in the structure.", "The remaining notes are on the crystal's structure and ground state.", "The ground state's moments on neptunium are the spins alone, without the orbital moments that spin–orbit coupling brings. The real moments on neptunium, and their order, may be quite different, or they may vanish.", "The ground state's two gaps alone don't show whether spin–orbit coupling has inverted the bands.", "With spin–orbit coupling a gap in r²SCAN+U is usually too narrow, unless the bands are inverted, so it needn't be nearer the real one than the gap without.", "r²SCAN+U can choose the wrong magnetic order, or give one to a crystal that really has none.", "With a U, an order of the f orbitals can distort a crystal far more than it really does."], "caution": "Some of these results are doubtful; see the notes after them.", "structure": {"cell": {"a": 12.212, "b": 8.495, "c": 10.698}, "sites": [["Ba", "4a", 0, 0, 0], ["Np", "4b", 0.25, 0.1406, 0.3268], ["Np", "4b", 0.25, 0.6481, 0.1857], ["F", "4b", 0.25, 0.0063, 0.5078], ["F", "4b", 0.25, 0.1407, 0.7299], ["F", "4b", 0.25, 0.6274, 0.7977], ["F", "8c", 0.1185, 0.5876, 0.3117], ["F", "8c", 0.1257, 0.093, 0.2004], ["F", "8c", 0.1264, 0.7288, 0.5807], ["F", "8c", 0.1287, 0.2482, 0.432]], "relaxed_in": "r²SCAN+U (U = 1 eV on Np)", "starting_structure": "a calculated one from the Alexandria database"}, "values": {"curie_temperature_K": null}, "ground_state": {"method": "r²SCAN+U", "program": "dft", "energy_above_hull_meV_per_atom": 11, "magnetic_order": "ferromagnetic", "kind_of_order_is_decided_in_this_method": false}, "notes_on_the_results": {"notes": ["The fit is too poor for any of the figures below to be given as a value. Such a misfit comes from couplings of more than two spins, from orbitals that are filled differently in different orders, or from longer couplings than could be fitted.", "They are fitted to E = −Σ J e·e over pairs of unit vectors, so a positive J favours parallel spins. There are 7 couplings, out to 6.6 Å, which take in those of longer bonds. Of the couplings, 6 are too small to tell from none, and taken as none. The fit misses the energies by 20 meV per spin, where those energies span 83 meV per spin. The spins are Np2 3.0 and Np1 2.0 μB, by the orders' net moments. Spin–orbit coupling is left out, and the functional describes the f moments of Np badly, so what follows may be far from the truth.", "The chief couplings in meV, each with the first atom's number of such neighbours: Np1–Np1 −13.2 (2 at 5.66 Å).", "All of one atom's couplings add up to: Np2 0.00, Np1 −26.5 meV.", "Cooled in UppASD, the model ends in a spiral or canted state, 13 meV per spin below this order. In that state the Np1–Np1 pairs at 5.66 Å that are parallel in this order have a mean cosine of −1.00. The gain is under twice what the fit misses its own energies by, so it doesn't show which state is really lower.", "In a classical Monte Carlo (UppASD) the cooled state orders at 2.2 K, against 102 K in mean field. That state isn't the collinear order that was calculated. Its couplings of over a twentieth of the strongest join the spins only into chains. The Monte Carlo's figure then rests on what little holds the order together, and on the shape of the sample that was simulated, so it isn't given as a value. Whether and where the real crystal orders would also depend on quantum fluctuations and on the anisotropy, which is left out. The Curie–Weiss temperature is −32 K for these classical spins.", "With the same couplings, quantum spins that all had one S would have mean-field and Curie–Weiss temperatures (S + 1)/S times as large as these classical ones. But the model's moments differ in size, and if the real spins do too, no such factor holds.", "The remaining notes are on the crystal's structure and ground state.", "The crystal's relaxation began in space group Ibam with 28 atoms in the primitive cell, and didn't keep that symmetry.", "The magnetic order is undecided, since the lowest states are too close to rank with confidence."]}, "run_times": {"this_property": ["r²SCAN+U single point, 27 runs (spin-polarised): from 76 s to 29 min (both of those: 56 atoms, 24 k-points) on 16 vCPUs, summing to 2.7 h.", "r²SCAN+U single point (56 atoms, 24 k-points, spin-polarised): 29 min on 32 vCPUs (Intel Xeon).", "UppASD, classical Heisenberg Monte Carlo temperature scan with the model's ground state (4 spins and 2 couplings per cell, supercells of some thousands of spins): 21 s on 16 vCPUs (Intel Xeon).", "Together these used 59 vCPU-hours."]}}